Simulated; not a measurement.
{"formula": "Sc4ZrAl2", "space_group": "R-3m", "property": "magnetic moments under pressure", "method": {"name": "r²SCAN, from cells of slightly less and more volume with the shape and atoms relaxed, at 0 K", "program": "dft", "known_error": "In our tests of r²SCAN on three strongly magnetic metals, the net moment's fall with pressure was within 12% of the measured one in two of them, but three times too small in YFe₂, and in 29 crystals whose d ln m/d ln V was 1 or more, another meta-GGA found no magnetic order in half, and typically differed by a factor of two in the rest."}, "caution": "The crystal's structure or ground state is in some doubt; see the notes after the results.", "values": {"log_moment_slope_with_log_volume": 6.51, "hydrostatic_bulk_modulus_GPa": 69.0}, "structure": {"cell": {"a": 4.88, "c": 22.071}, "sites": [["Sc", "6c", 0, 0, 0.1353], ["Sc", "6c", 0, 0, 0.4085], ["Zr", "3a", 0, 0, 0], ["Al", "6c", 0, 0, 0.2709]], "relaxed_in": "r²SCAN", "starting_structure": "a calculated one from the Alexandria database"}, "ground_state": {"method": "r²SCAN", "program": "dft", "energy_above_hull_meV_per_atom": 79, "magnetic_order": "antiferromagnetic", "kind_of_order_is_decided_in_this_method": false}, "notes_on_the_results": {"notes": ["With 2% less and more volume (steps of 0.02 in ln V), and the shape and atoms relaxed, in the same magnetic order, the pressure changes by +1.43 and −1.33 GPa, which is a bulk modulus of 69.0 GPa. Each 1% of volume changes a by 0.28% and c by 0.45%.", "The integral of the spin density's size, which is 0.17 μB per atom, changes by −14.94% when squeezed and by +11.08% when stretched, so d ln m/d ln V is 6.51.", "The remaining notes are on the crystal's structure and ground state.", "The magnetic order is undecided, since the lowest states are too close to rank with confidence. Only some starts reach its moments, and DFT often gives such a metal moments that the real one lacks, so this one's may not be real."]}, "run_times": {"this_property": ["r²SCAN relaxation in a fixed cell, 5 runs (14 atoms, 392 k-points, spin-polarised): from 30 s (2 steps) to 2.5 min (3 steps) on 16 vCPUs, summing to 5.0 min."]}}